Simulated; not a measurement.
{"reaction": "[Ag(S₂O₃)(H₂O)]⁻ + S₂O₃²⁻ ⇌ [Ag(S₂O₃)₂]³⁻ + H₂O", "what": "Binding of S₂O₃²⁻, to give Ag(I) with 2 × thiosulfate, at a net charge of −3", "ligand": {"name": "thiosulfate", "as_a_neutral_molecule": "H₂S₂O₃", "SMILES_without_its_movable_protons,_and_with_its_donors_numbered": "[S-:1]S([O-:2])(=[O:3])=[O:4]"}, "about": "An equilibrium in water at 25 °C and infinite dilution, of the sort that decides what wet etches, cleans and polishes dissolve and keep in solution. A complex here has one central atom, and is given in its lowest form found, with whatever number of bound waters that has. Ions and ligands are crossed to fill series, so many of these species would really precipitate, polymerise or react further, or form too slowly to be seen, and none of that is considered.", "series": ["Binding of S₂O₃²⁻, to give M(I) with 2 × thiosulfate, at a net charge of −3", "Binding of L, with a charge of −2, to give Ag(I) with 2 × L, at a net charge of −3", "Binding of S₂O₃²⁻, to give Ag(I) with n × thiosulfate, at a net charge of +1 − 2n"], "method": {"solvent": "There are two models of the water, both inside a continuum. The fuller one gives each solute 12 explicit outer waters, beyond any that are bound to its centre. The other has no outer waters. The continuum has no hydrogen bonds, and hydrates small or highly charged ions too weakly, so without outer waters a reaction that neutralises charge is often too favourable by many powers of ten.", "structures": "The learned potential OrbMol-v2, with a cheap continuum and corrections from DFT, searched the number of bound waters, the donors, the protons' places, the shape and the conformation. The lowest forms were then relaxed in B3LYP-D4 by PySCF, in C-PCM water with SMD's radii, with def2-SVP on H to F, def2-TZVP on heavier atoms (less the main groups' f functions), and diffuse functions on N, chalcogens and halogens. They were ranked by their free energy in ωB97M-V, the main method, less 8 kJ/mol for each bound water, which is our estimate of its gain from outer waters. The lowest was given outer waters, as were any close second and any likely form with one or two more bound waters, which may last only among outer ones. The lowest of those was then taken, by that method and the potential's vibrations, or by DFT's own where those were in doubt. It's used in every method. The model with no outer waters uses the form from which that cluster was begun, which needn't be its own lowest. Except under its clusters, a species is described below as it is with no outer waters.", "outer_waters": "The learned potential searched about 250 arrangements of the outer waters on that form, and B3LYP-D4 relaxed the whole of the likeliest cluster in which the solute keeps its protons and ligands. Its vibrations are from one-sided differences of DFT's forces, less the potential's estimate of their anharmonic error. A solute X has the chemical potential of X(H₂O)₁₂, less that of (H₂O)₁₂ at a twelfth of the liquid's concentration. One minimum so stands for the liquid's many arrangements. Bound waters may come off as it relaxes, which leaves more than 12 outer ones, and those further ones are subtracted at water's own chemical potential. The solute's conformation isn't searched again among the waters, so it may keep an inner hydrogen bond that they would really open. A free ligand, or an ion with only water's ligands, usually has the mean of two or three independent searches. Any CCSD(T) value with outer waters is ωB97M-V's, plus what CCSD(T) changes in the reaction without them, in which each proton is for this counted as H₃O⁺ less H₂O. There is none if a species has another form among the waters.", "free_energies": "All methods share the terms for nuclear motion: a rigid rotor with B3LYP-D4's unscaled harmonic vibrations, from differences of its forces, with Grimme's free-rotor entropy for modes under about 100 cm⁻¹. Small imaginary wavenumbers, which waters' nearly free turns often give, count as real. The terms include the spin's multiplicity and the symmetry number, which for a complex and its clusters is that of its donors on the nearest ideal polyhedron, halved if it's chiral and its ligand isn't. A linear complex has the whole molecule's, if that is larger. Other forms, conformers and orbital degeneracy aren't counted. Solutes are at 1 mol/L, and water is the pure liquid.", "energies": "Final energies are single points by PySCF, in the def2-TZVPD basis with density fitting, in SMD's continuum of water at 25 °C, with SMD18's radii for Br and I and at least 2 Å for each metal. Elements past Kr have def2's scalar-relativistic core potentials, and there is no other relativity, no spin–orbit coupling and no counterpoise correction. The second continuum is C-PCM, with 1.2 times the van der Waals radii (1.32 Å for H, and at least 2.4 Å for metals) and no surface tensions. The values in a vacuum are on the same structures. There most ions with two or more negative charges don't bind their last electrons, which only the basis holds in.", "water": "With outer waters, a water molecule's chemical potential is the step from (H₂O)₁₂ to (H₂O)₁₃, by the means of about 16 searches of each. Without them, it's that of one molecule in the continuum, at 55.34 mol/L.", "properties": "Charges, spins and Wiberg's bond orders are of ωB97M-V's orbitals in SMD, in intrinsic atomic orbitals that are built on the free atoms' Hartree–Fock orbitals. The frontier levels are that calculation's too, where the lowest empty one is often a diffuse state, and the dipole is about the centre of mass.", "tests": "Of 464 species that were searched again with twice the starts, 13 came out over 14 kJ/mol lower with outer waters, which is 2.5 powers of ten in a constant, and 13 as much higher. The largest fall was 25 kJ/mol. Of 925 searches of outer waters on ions that had several, 1 ended over 25 kJ/mol above their middle one, or the lower of two. Such a stray is left out, but wouldn't be noticed in a complex with a ligand, which nearly always has only one. In 189 reactions with no outer waters, ωB97M-V/def2-QZVPPD was 2.9 kJ/mol from the main method on average (4.2% of their free energies' mean size). In 189 reactions with no outer waters, ωB97M-V by Psi4 was 0.9 kJ/mol from the main method on average (1.3% of their free energies' mean size).", "runs": "The runs below include those on rival forms, whose warnings needn't apply to the forms that are used."}, "results": [{"model": "with 12 outer waters", "equation": "[Ag(S₂O₃)(H₂O)]⁻ + S₂O₃²⁻ ⇌ [Ag(S₂O₃)₂]³⁻ + H₂O", "known_error": "Against 553 binding constants that were measured, or follow from measured constants, ωB97M-V's values with 12 outer waters were 2.5 powers of ten off on average (50% of their mean size), with a mean error of +1.8. The other methods' average misses were: PBE0-D3(BJ) 3.3, r²SCAN-D4 2.9, CCSD(T) 2.5 (on 131). Between like-charged cases that differ only in the ion or the ligand, the 2741 changes were off by 67% of their measured mean size, and 92% of the 1754 of a power of ten or more had the right sign. Within one oxidation state, the 2708 changes were off by 67% of their measured mean size, and 92% of the 1736 of a power of ten or more had the right sign. The check of ωB97M-V, whose marks were 2 powers of ten, 50% and 85%, was missed. For the 270 with a ligand that we class, like this one, as binding by one donor, the mean error was +0.3, with a standard deviation of 1.9. For the 3 with this case's charges, the mean error was +1.6. For the 23 with this ion, the mean error was +0.3, with a standard deviation of 2.7. For the 2 with this ligand, the mean error was +0.8.", "scatter": "Independent searches of one solute's outer waters scatter by about 6 kJ/mol, which here is a standard deviation of about 1.5 in the value.", "log₁₀ K of binding": {"ωB97M-V": 9.7, "PBE0-D3(BJ)": 10.6, "r²SCAN-D4": 10.3}, "agreement": "The 3 methods agree in sign, and span 0.9, or 9% of ωB97M-V's value. They share the structures and the model of the water, whose errors aren't in that spread."}, {"model": "with no outer waters", "equation": "[Ag(S₂O₃)(H₂O)]⁻ + S₂O₃²⁻ ⇌ [Ag(S₂O₃)₂]³⁻ + H₂O", "known_error": "Against 553 binding constants that were measured, or follow from measured constants, ωB97M-V's values with no outer waters were 9.3 powers of ten off on average (185% of their mean size), with a mean error of +9.3. The other methods' average misses were: PBE0-D3(BJ) 10.0, r²SCAN-D4 10.1, LC-ωPBE-D3(BJ) 10.4, CCSD(T) 9.1 (on 188). Between like-charged cases that differ only in the ion or the ligand, the 2741 changes were off by 121% of their measured mean size, and 93% of the 1754 of a power of ten or more had the right sign. Within one oxidation state, the 2708 changes were off by 120% of their measured mean size, and 93% of the 1736 of a power of ten or more had the right sign. The check of ωB97M-V, whose marks were 2 powers of ten, 50% and 85%, was missed. For the 270 with a ligand that we class, like this one, as binding by one donor, the mean error was +6.9, with a standard deviation of 5.1. For the 3 with this case's charges, the mean error was +9.1. For the 23 with this ion, the mean error was +4.9, with a standard deviation of 3.1. For the 2 with this ligand, the mean error was +6.5.", "log₁₀ K of binding": {"ωB97M-V": 10.8, "PBE0-D3(BJ)": 12.5, "r²SCAN-D4": 13.1, "LC-ωPBE-D3(BJ)": 12.2}, "agreement": "The 4 methods agree in sign, and span 2.3, or 21% of ωB97M-V's value. They share the structures and the model of the water, whose errors aren't in that spread.", "in_another_continuum": {"ωB97M-V in C-PCM": 10.9}}], "free_energy's_parts_kJ_per_mol": {"ωB97M-V energy in a vacuum": 169.9, "ωB97M-V SMD solvation": -248.0, "B3LYP-D4 nuclear motion, with spin and symmetry": 16.3, "total with no outer waters": -61.8, "ωB97M-V change to the model with outer waters": 6.2, "total with 12 outer waters": -55.6}, "species": [{"species": "[Ag(S₂O₃)(H₂O)]⁻", "spin": "singlet", "coordination_number": 2, "shape": "linear", "opposite_each_other": ["H₂O and S of S₂O₃"], "bonds_to_the_centre": [{"donor": "S of S₂O₃", "B3LYP-D4_lengths_Å": [2.357], "ωB97M-V_bond_orders": [0.46]}, {"donor": "H₂O", "B3LYP-D4_lengths_Å": [2.211], "ωB97M-V_bond_orders": [0.15]}], "ωB97M-V_charges_e": {"Ag": 0.62, "S₂O₃": -1.71, "H₂O": 0.09}, "most_positive_proton": {"on": "O", "ωB97M-V_charge_e": 0.437, "B3LYP-D4_bond_length_Å": 0.972}, "ωB97M-V_levels_eV": {"highest filled": -8.45, "lowest empty": 0.446}, "ωB97M-V_dipole_D": 23.49, "ωB97M-V_SMD_solvation_energy_kJ_per_mol": -397.5, "B3LYP-D4_zero_point_energy_kJ_per_mol": 101.2, "symmetry_number": 1, "searched": {"relaxations by the learned potential": 660, "constitutions ranked by DFT": 40, "forms that DFT began to relax": 11}, "its_clusters_with_outer_waters": [{"hydrogen_bonds_given_to_the_outer_waters": 2, "hydrogen_bonds_taken_from_them": 6, "ωB97M-V_charge_on_them_e": -0.16, "B3LYP-D4_bonds_to_the_centre_Å": {"S of S₂O₃": [2.387], "H₂O": [2.192]}, "ωB97M-V_chemical_potential_less_that_with_no_outer_waters_kJ_per_mol": -2.3}]}, {"species": "S₂O₃²⁻", "spin": "singlet", "ωB97M-V_most_negative_donor's_charge_e": -1.11, "ωB97M-V_levels_eV": {"highest filled": -7.742, "lowest empty": 0.965}, "ωB97M-V_dipole_D": 1.03, "ωB97M-V_SMD_solvation_energy_kJ_per_mol": -891.0, "B3LYP-D4_zero_point_energy_kJ_per_mol": 34.1, "symmetry_number": 3, "searched": {"relaxations by the learned potential": 176, "constitutions ranked by DFT": 1, "forms that DFT began to relax": 2}, "its_clusters_with_outer_waters": [{"hydrogen_bonds_given_to_the_outer_waters": 0, "hydrogen_bonds_taken_from_them": 8, "ωB97M-V_charge_on_them_e": -0.5, "ωB97M-V_chemical_potential_less_that_with_no_outer_waters_kJ_per_mol": -19.9}, {"hydrogen_bonds_given_to_the_outer_waters": 0, "hydrogen_bonds_taken_from_them": 8, "ωB97M-V_charge_on_them_e": -0.51, "ωB97M-V_chemical_potential_less_that_with_no_outer_waters_kJ_per_mol": -18.9}, {"hydrogen_bonds_given_to_the_outer_waters": 0, "hydrogen_bonds_taken_from_them": 8, "ωB97M-V_charge_on_them_e": -0.51, "ωB97M-V_chemical_potential_less_that_with_no_outer_waters_kJ_per_mol": -23.4}]}, {"species": "[Ag(S₂O₃)₂]³⁻", "spin": "singlet", "coordination_number": 2, "shape": "linear", "bonds_to_the_centre": [{"donor": "S of S₂O₃", "B3LYP-D4_lengths_Å": [2.391, 2.391], "ωB97M-V_bond_orders": [0.37, 0.37]}], "ωB97M-V_charges_e": {"Ag": 0.51, "S₂O₃, on average": -1.75}, "ωB97M-V_levels_eV": {"highest filled": -8.246, "lowest empty": 0.652}, "ωB97M-V_dipole_D": 10.58, "ωB97M-V_SMD_solvation_energy_kJ_per_mol": -1505.6, "B3LYP-D4_zero_point_energy_kJ_per_mol": 74.4, "symmetry_number": 2, "searched": {"relaxations by the learned potential": 924, "constitutions ranked by DFT": 40, "forms that DFT began to relax": 9}, "B3LYP-D4_harmonic_wavenumbers_cm⁻¹": "11i 7i 29 40 50 89 90 196 242 295 297 343 360 392 393 500 504 508 508 597 605 978 983 1105 1106 1108 1109", "B3LYP-D4_atoms_Å": "Ag 0.000 0.000 0.000; S -0.912 -1.946 1.047; S -1.050 -3.193 -0.627; O -1.584 -4.470 -0.114; O -1.969 -2.567 -1.596; O 0.301 -3.356 -1.198; S 0.930 1.948 -1.028; S -0.789 2.666 -1.981; O -1.800 2.966 -0.948; O -1.269 1.628 -2.914; O -0.357 3.885 -2.693", "its_clusters_with_outer_waters": [{"hydrogen_bonds_given_to_the_outer_waters": 0, "hydrogen_bonds_taken_from_them": 11, "ωB97M-V_charge_on_them_e": -0.62, "B3LYP-D4_bonds_to_the_centre_Å": {"S of S₂O₃": [2.4, 2.402]}, "ωB97M-V_chemical_potential_less_that_with_no_outer_waters_kJ_per_mol": -25.9}], "the_first_cluster's_B3LYP-D4_atoms_Å": "Ag 0.000 0.000 0.000; S 1.133 -2.111 0.140; S -0.531 -3.326 0.269; O -0.057 -4.645 0.721; O -1.455 -2.731 1.276; O -1.191 -3.402 -1.043; S -1.047 2.156 -0.167; S -2.262 1.767 -1.780; O -3.370 0.888 -1.347; O -1.474 1.123 -2.852; O -2.785 3.077 -2.231; O -0.349 0.803 3.494; H -0.293 -0.179 3.600; H -0.081 1.163 4.352; O -3.425 -0.829 0.854; H -3.276 -0.235 0.088; H -2.650 -1.430 0.900; O -3.942 4.892 -0.435; H -3.501 4.747 0.416; H -3.539 4.230 -1.036; O -4.976 -2.679 -0.672; H -4.513 -2.095 -0.036; H -4.737 -2.284 -1.541; O -3.143 0.553 3.226; H -3.250 0.114 2.347; H -2.182 0.755 3.289; O 1.791 -6.044 -0.843; H 1.143 -5.537 -0.308; H 2.315 -5.365 -1.293; O -1.044 5.137 -2.964; H -1.638 4.400 -2.703; H -1.253 5.845 -2.337; O -1.415 -1.689 -3.205; H -1.252 -2.187 -2.376; H -1.322 -0.742 -2.976; O -0.504 -1.934 3.731; H -1.348 -1.937 4.238; H -0.778 -2.213 2.827; O -3.523 -3.814 2.892; H -3.455 -3.123 3.584; H -2.822 -3.568 2.257; O -4.171 -1.284 -2.983; H -4.029 -0.457 -2.478; H -3.247 -1.570 -3.167; O 1.308 0.972 -3.166; H 0.345 1.059 -3.004; H 1.573 0.216 -2.620; O -3.089 -1.708 4.728; H -3.399 -1.574 5.635; H -3.204 -0.838 4.259; O 1.282 -3.898 4.483; H 0.640 -3.183 4.252; H 1.747 -3.565 5.264"}], "run_times": ["a search by a learned potential (OrbMol-v2, with a cheap continuum), with single points by B3LYP-D4 in C-PCM water in PySCF, 2 runs (12 to 17 atoms): 108 to 186 s each on 16 vCPUs (AMD EPYC).", "relaxation of the likeliest forms by B3LYP-D4 in C-PCM water, in PySCF, 3 runs (12 to 15 atoms): 456 to 1,174 s each on 8 vCPUs (AMD EPYC).", "a search by a learned potential (OrbMol-v2, with a cheap continuum), with single points and forces by B3LYP-D4 in C-PCM water in PySCF, 4 runs (14 to 17 atoms): 136 to 478 s each on 16 vCPUs (AMD EPYC).", "a search by a learned potential (OrbMol-v2, with a cheap continuum), with single points by B3LYP-D4 in C-PCM water in PySCF, 2 runs (3 to 5 atoms): 18 to 43 s each on 8 vCPUs (AMD EPYC, Intel Xeon).", "relaxation of the likeliest forms by B3LYP-D4 in C-PCM water, in PySCF, 2 runs (3 to 5 atoms): 17 to 62 s each on 4 vCPUs (AMD EPYC, Intel Xeon).", "vibrations by B3LYP-D4 in C-PCM water, in PySCF, 3 runs (3 to 9 atoms): 5 to 241 s each on 4 vCPUs (AMD EPYC, Intel Xeon).", "def2-TZVPD single points in PySCF, in four functionals in SMD water, and in ωB97M-V also in C-PCM and a vacuum, 7 runs (3 to 11 atoms): 11 to 476 s each on 4 vCPUs (AMD EPYC).", "a search for forms with more bound waters by a learned potential (OrbMol-v2, with a cheap continuum), with single points by B3LYP-D4 in C-PCM water in PySCF, 2 runs (15 to 17 atoms): 46 to 154 s each on 8 vCPUs (AMD EPYC, Intel Xeon).", "a search of outer waters by a learned potential (OrbMol-v2, with a cheap continuum), 7 runs (41 to 53 atoms): 370 to 997 s each on 32 vCPUs (AMD EPYC, Intel Xeon).", "relaxation with outer waters by B3LYP-D4 in C-PCM water, in PySCF, 6 runs (41 to 51 atoms): 394 to 1,527 s each on 16 vCPUs (AMD EPYC).", "def2-TZVPD single points in PySCF, in three functionals in SMD water, 5 runs (41 to 51 atoms): 516 to 1,124 s each on 16 vCPUs (AMD EPYC).", "vibrations with outer waters by B3LYP-D4 in C-PCM water, in PySCF, 10 runs (41 to 53 atoms): 1,477 to 5,307 s each on 32 vCPUs (AMD EPYC, Intel Xeon).", "relaxation of the likeliest forms by B3LYP-D4 in C-PCM water, in PySCF (17 atoms): 491 s on 16 vCPUs (AMD EPYC).", "vibrations by B3LYP-D4 in C-PCM water, in PySCF (11 atoms): 251 s on 16 vCPUs (AMD EPYC).", "def2-TZVPD single points in PySCF, in three functionals in SMD water, 2 runs (47 to 53 atoms): 720 to 899 s each on 32 vCPUs (AMD EPYC, Intel Xeon).", "relaxation with outer waters by B3LYP-D4 in C-PCM water, in PySCF (53 atoms): 1,772 s on 32 vCPUs (AMD EPYC)."]}